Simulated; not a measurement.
{"formula": "NiBe", "space_group": "Pm-3m", "property": "relaxed structure and formation energy", "method": {"name": "r²SCAN", "program": "dft", "known_error": "On alloys and other crystals with few anions or none in our tests, it missed measured formation enthalpies by 0.05 eV per atom and volumes by 1.5% on average. Its competing phases and elements may have used one too. Put on one zero, their energies agreed within 0.13 meV per atom in nine of ten, but about one magnetic run in fifty ended in another state."}, "notes": ["A learned potential took the relaxation's first steps, and DFT finished it. No distortion of lower symmetry was looked for, except any that an order of spins or orbitals brings, so the crystal may be unstable against one.", "The hull is built from a list of measured and predicted phases of these elements, in the same method. Most of those were relaxed by a learned potential and then loosely by DFT, which in a few left the potential's cell as it was.", "In our tests the cohesive energies of 22 transition metals missed by 0.4 eV per atom on average, and a compound carries its elements' errors in proportion.", "The states at the Fermi level are averaged over about 0.1 eV.", "The formation energy is relative to ferromagnetic fcc Ni and hcp Be.", "Our list of phases has no other structure of this formula, so none was compared."], "values": {"formation_energy_eV_per_atom": -0.462, "energy_above_hull_meV_per_atom": 0, "cohesive_energy_eV_per_atom": 4.69, "band_gap_eV": 0.0, "states_at_fermi_level_per_eV_per_atom": 0.53, "unenhanced_sommerfeld_coefficient_mJ_per_K2_per_mol_of_atoms": 1.26, "density_g_per_cm3": 6.48, "volume_Å3_per_atom": 8.67, "magnetic_order": "none", "dimensions_of_bonding": 3, "is_polar": false, "nearest_neighbours_Å": {"Ni–Be": 2.24}, "neighbours": {"Ni": "8 Be at 2.24 Å and 6 Ni at 2.59 Å", "Be": "8 Ni at 2.24 Å and 6 Be at 2.59 Å"}, "lowest_mixture_of_other_formulas": [{"formula": "Ni7Be9", "space_group": "Pm-3m", "share_of_atoms": 0.615, "formation_energy_eV_per_atom": -0.4, "structure_is_from": "OQMD"}, {"formula": "Ni3Be2", "space_group": "P4/mmm", "share_of_atoms": 0.385, "formation_energy_eV_per_atom": -0.352, "structure_is_from": "Alexandria"}], "energy_above_that_mixture_meV_per_atom": -81}, "measured": ["Measured: density 6.252 g/cm³ (X-ray density).", "Measured: density 6.25 g/cm³ (B2)."], "structure": {"cell": {"a": 2.588}, "sites": [["Ni", "1a", 0, 0, 0], ["Be", "1b", 0.5, 0.5, 0.5]], "relaxed_in": "r²SCAN", "before_relaxation": {"source": "a calculated one from the Materials Project", "space_group": "Pm-3m", "cell": {"a": 2.587}, "sites": [["Ni", "1a", 0, 0, 0], ["Be", "1b", 0.5, 0.5, 0.5]]}}, "notes_on_the_results": {"notes": ["The relaxed crystal is itself among the listed phases, one from the Materials Project, and the Materials Project or the COD lists a sample in its space group.", "No lower state came from starting with parallel spins."]}, "run_times": {"relaxation_and_ground_state": ["r²SCAN single point, 4 runs (2 atoms): from 3 s (500 k-points, spin-polarised) to 4 s (3,456 k-points, spin-polarised, light settings) on 4 vCPUs, summing to 14 s.", "r²SCAN relaxation, 2 runs (2 atoms, 5 steps): 6 s (11,664 k-points) and 7 s (5,324 k-points) on 4 vCPUs (Intel Xeon).", "r²SCAN single point with band energies (2 atoms, 2,916 k-points, bands at 385 k-points): 3 s on 4 vCPUs (Intel Xeon 6975P-C).", "Together these used 2.0 vCPU-minutes."]}}